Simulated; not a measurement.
{"formula": "LaCoRuB2", "space_group": "I-4m2", "property": "relaxed structure and formation energy", "method": {"name": "r²SCAN", "program": "dft", "known_error": "On alloys and other crystals with few anions or none in our tests, it missed measured formation enthalpies by 0.05 eV per atom and volumes by 1.5% on average. Its competing phases and elements may have used any of our builds. Put on one zero, their energies agreed within 0.13 meV per atom in nine of ten, but about one magnetic run in fifty ended in another state."}, "notes": ["A learned potential took the relaxation's first steps, and DFT finished it. No distortion of lower symmetry was looked for, except any that an order of spins or orbitals brings, so the crystal may be unstable against one.", "The hull is built from a list of measured and predicted phases of these elements, in the same method. Most of those were relaxed by a learned potential and then loosely by DFT, which in a few left the potential's cell as it was.", "In our tests the cohesive energies of 22 transition metals missed by 0.4 eV per atom on average, and a compound carries its elements' errors in proportion.", "The states at the Fermi level are averaged over about 0.1 eV.", "Our list of phases has no other structure of this formula, so none was compared.", "r²SCAN puts the magnetic metals Cr, Fe and Co too low in energy beside many of their compounds, so one that has been made can seem unstable, most of all where that element is among its competing phases. In our tests, the formation energies of CoSb, Co₂P, Zr₂Co, HfCo₂, FeGe, FeSi and Cr₃Si lay about 0.1 to 0.2 eV per atom above measured ones, but those of Pt's alloys with Cr or Fe (CrPt₃, FePt, FePt₃ and Fe₃Pt) lay about as far below."], "values": {"formation_energy_eV_per_atom": -0.481, "energy_above_hull_meV_per_atom": 34, "cohesive_energy_eV_per_atom": 5.95, "band_gap_eV": 0.0, "states_at_fermi_level_per_eV_per_atom": 0.24, "unenhanced_sommerfeld_coefficient_mJ_per_K2_per_mol_of_atoms": 0.57, "density_g_per_cm3": 7.3, "volume_Å3_per_atom": 14.59, "magnetic_order": "none", "dimensions_of_bonding": 3, "is_polar": false, "nearest_neighbours_Å": {"Co–B": 2.05, "Ru–B": 2.05, "La–Co": 3.17}, "neighbours": {"La": "4 Co at 3.17 Å, 4 Ru at 3.17 Å, 10 B (8 at 3.21 and 2 at 3.32 Å) and 4 La at 3.79 Å", "Co": "4 B at 2.05 Å, 4 Ru at 2.68 Å and 4 La at 3.17 Å", "Ru": "4 B at 2.05 Å, 4 Co at 2.68 Å and 4 La at 3.17 Å", "B": "2 Co at 2.05 Å, 2 Ru at 2.05 Å and 5 La (4 at 3.21 and 1 at 3.32 Å)"}, "shortest_distances_of_other_pairs_Å": {"Co–Co": 3.79, "Ru–Ru": 3.79}, "lowest_mixture_of_other_formulas": [{"formula": "LaCo2B2", "space_group": "I4/mmm", "share_of_atoms": 0.5, "formation_energy_eV_per_atom": -0.437, "structure_is_from": "the Materials Project"}, {"formula": "LaRu2B2", "space_group": "Fddd", "share_of_atoms": 0.5, "formation_energy_eV_per_atom": -0.593, "structure_is_by_analogy": true}], "energy_above_that_mixture_meV_per_atom": 34}, "structure": {"cell": {"a": 3.791, "c": 10.147}, "sites": [["La", "2a", 0, 0, 0], ["Co", "2c", 0, 0.5, 0.25], ["Ru", "2d", 0, 0.5, 0.75], ["B", "4e", 0, 0, 0.3268]], "relaxed_in": "r²SCAN", "before_relaxation": {"source": "a calculated one from the Alexandria database", "space_group": "I-4m2", "cell": {"a": 3.815, "c": 10.103}, "sites": [["La", "2a", 0, 0, 0], ["Co", "2c", 0, 0.5, 0.25], ["Ru", "2d", 0, 0.5, 0.75], ["B", "4e", 0, 0, 0.3282]]}}, "notes_on_the_results": {"notes": ["The formation energy is relative to double hcp La, ferromagnetic fcc Co (lower in r²SCAN than its usual form), hcp Ru and α-rhombohedral B.", "No lower state came from starting with parallel or opposed spins.", "Its electrons could fill whole bands, but these overlap the next by at least 0.96 eV."]}, "run_times": {"relaxation_and_ground_state": ["The learned potential PET-OMat, first guess at the structure, which DFT may not use (5 atoms): 9 s on 4 vCPUs (AMD EPYC).", "r²SCAN single point, 9 runs: from 7 s (5 atoms, 576 k-points, light settings) to 32 s (10 atoms, 256 k-points, spin-polarised, light settings) on 4 vCPUs, summing to 2.3 min.", "r²SCAN single point (10 atoms, 288 k-points, spin-polarised, light settings): 14 s on 16 vCPUs (AMD EPYC).", "r²SCAN relaxation (5 atoms, 512 k-points, 5 steps): 13 s on 4 vCPUs (AMD EPYC).", "r²SCAN single point with band energies (5 atoms, 576 k-points, bands at 284 k-points): 18 s on 4 vCPUs (AMD EPYC).", "Together these used 15 vCPU-minutes."]}}